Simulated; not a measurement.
{"formula": "Bi12MnO20", "space_group": "C2", "property": "surface energy and band edges", "of": {"face": "(0 0 1)", "termination": "Bi, with O at 0.84 Å beneath it as cut"}, "method": {"name": "r²SCAN+U (U = 1.7 eV on Mn) on a slab", "program": "dft"}, "notes": ["The cut isn't flat, but goes round some atoms.", "The cut breaks 10.9 Bi–O (2.20 to 2.63 Å) bonds per nm², for the two new faces together.", "In the slab, the orbitals that have a U started from the crystal's own filling. The free atoms were slightly shaken. The outer ions' other fillings weren't searched, and one may lie lower.", "The slab is bare and stoichiometric. A learned potential (PET-OMat) chose its cut and starting positions, from which r²SCAN+U relaxed it.", "The values leave out spin–orbit coupling.", "The remaining notes are on the crystal's structure and ground state.", "In our tests on oxides, the gap in r²SCAN with a U missed measured ones by 0.5 eV on average, and was about as often too wide as too narrow.", "r²SCAN+U can choose the wrong magnetic order, or give one to a crystal that really has none.", "With a U, an order of the d orbitals can distort a crystal far more than it really does."], "caution": "Some of these results are doubtful; see the notes after them.", "values": {"surface_energy_J_per_m2": null, "ionisation_energy_eV": null, "electron_affinity_eV": null}, "structure": {"cell": {"a": 14.441, "b": 10.194, "c": 10.191, "beta": 134.83}, "sites": [["Bi", "4c", 0.0167, 0, 0.3354], ["Bi", "4c", 0.019, 0.648, 0.7005], ["Bi", "4c", 0.1744, 0.3089, 0.8511], ["Bi", "4c", 0.1761, 0.1439, 0.1942], ["Bi", "4c", 0.1786, 0.5048, 0.1616], ["Bi", "4c", 0.1881, 0.343, 0.5124], ["Mn", "2a", 0, 0.8256, 0], ["O", "4c", 0.0092, 0.4593, 0.258], ["O", "4c", 0.014, 0.1892, 0.7645], ["O", "4c", 0.0999, 0.9261, 0.0028], ["O", "4c", 0.1093, 0.7437, 0.2239], ["O", "4c", 0.1312, 0.071, 0.6204], ["O", "4c", 0.1351, 0.5761, 0.6473], ["O", "4c", 0.1955, 0.6336, 0.002], ["O", "4c", 0.197, 0.0244, 0.3955], ["O", "4c", 0.2463, 0.3166, 0.3765], ["O", "4c", 0.2457, 0.3399, 0.1115]], "relaxed_in": "r²SCAN+U (U = 1.7 eV on Mn)", "starting_structure": "a measured one from the Crystallography Open Database", "slab": {"atoms": 66, "thickness_A": 14.5, "surface_cell": {"a": 8.84, "b": 8.84, "gamma": 109.6}}}, "ground_state": {"method": "r²SCAN+U", "program": "dft", "energy_above_hull_meV_per_atom": 23, "magnetic_order": "ferromagnetic", "kind_of_order_is_decided_in_this_method": false}, "notes_on_the_results": {"notes": ["The slab, or the cell that it's set against, may not have kept the crystal's state of spins and orbitals. So its figures are unreliable, and none is given as a value.", "The remaining notes are on the crystal's structure and ground state.", "An atom of Mn has a shortest bond of 1.75 Å, against 1.91 in the starting structure. So it may have ended in a lower spin state than the real crystal's, and then the structure, moments and gap aren't the real one's.", "The crystal's relaxation began in space group I23 with 33 atoms in the primitive cell, and didn't keep that symmetry.", "The magnetic order is undecided, since the lowest states are too close to rank with confidence. The spins lie 8.8 Å or more apart and hardly couple, so they would be paramagnetic at all but the lowest temperatures.", "The gap depends on the order: in r²SCAN+U and on the same k-points, another state, with opposed spins and no net moment, has a gap that is 0.06 eV wider."], "on_the_method": {"known_error": "None applies, since it gives no value."}}, "run_times": {"this_property": ["The learned potential PET-OMat, first guess at the structure, which DFT may not use (33 atoms): 15 s on 4 vCPUs (AMD EPYC).", "The learned potential PET-OMat, screening and relaxations of candidate slabs, 5 runs: from 97 s (at most 96 atoms, 1 face) to 16 min (at most 200 atoms, 12 faces) on 16 vCPUs (AMD EPYC), summing to 26 min.", "r²SCAN+U relaxation in a fixed cell, 6 runs (spin-polarised): from 2.4 min to 2.9 min (both of those: 33 atoms, 36 k-points, 8 steps) on 16 vCPUs, summing to 16 min.", "r²SCAN+U single point, 8 runs (spin-polarised): from 68 s (66 atoms, 9 k-points, cell with vacuum) to 14 min (33 atoms, 441 k-points) on 16 vCPUs, summing to 31 min.", "r²SCAN+U single point (99 atoms, 49 k-points, spin-polarised, cell with vacuum): 7.8 min on 32 vCPUs (AMD EPYC).", "r²SCAN+U single point with band energies (33 atoms, 18 k-points, bands at 1 k-point, spin-polarised): 39 s on 16 vCPUs (Intel Xeon).", "HSE06 single point with band energies (33 atoms, 18 k-points, bands at 3 k-points, spin-polarised): 2.8 min on 32 vCPUs (AMD EPYC).", "Together these used 25 vCPU-hours.", "These runs were for 3 cuts of its faces together."]}}